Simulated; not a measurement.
{"formula": "LaAu9Ga3", "space_group": "C2/m", "property": "Mössbauer parameters", "of": {"nucleus": "197Au"}, "method": {"name": "r²SCAN", "program": "dft", "known_error": "Those of linear gold(I) were 11 to 38% too small, and those of square-planar gold(III) up to 1.9 mm/s off, most of all where the measured one is near zero."}, "notes": ["Spin–orbit coupling is left out, which can move the gradients at and beside Au. In our tests it moved some heavy elements' by next to nothing, and Bi's in Bi₂Se₃ by over half.", "Where the asymmetry is near 1, the signs and Vzz's axis say little."], "values": {"sites": {"Au1": {"isomer_shift_mm_per_s": null, "quadrupole_splitting_mm_per_s": 1.67, "Vzz_1e21_V_per_m2": 14.1, "asymmetry": 0.84, "Vzz_axis": "at 55° to its shortest bond (to Ga)"}, "Au2": {"isomer_shift_mm_per_s": null, "quadrupole_splitting_mm_per_s": -0.59, "Vzz_1e21_V_per_m2": -5.54, "asymmetry": 0.17, "Vzz_axis": "at 21° to its shortest bond (to Ga)"}, "Au3": {"isomer_shift_mm_per_s": null, "quadrupole_splitting_mm_per_s": -0.83, "Vzz_1e21_V_per_m2": -7.16, "asymmetry": 0.76, "Vzz_axis": "at 18° to its shortest bond (to Ga)"}}}, "structure": {"cell": {"a": 5.395, "b": 13.559, "c": 6.864, "beta": 106.53}, "sites": [["La", "2a", 0, 0, 0], ["Au", "2c", 0, 0, 0.5], ["Au", "8j", 0.069, 0.3922, 0.2147], ["Au", "8j", 0.1207, 0.1794, 0.3333], ["Ga", "2d", 0, 0.5, 0.5], ["Ga", "4e", 0.25, 0.25, 0]], "relaxed_in": "r²SCAN", "starting_structure": "a calculated one from the Alexandria database"}, "ground_state": {"method": "r²SCAN", "program": "dft", "energy_above_hull_meV_per_atom": 35, "magnetic_order": "none"}, "notes_on_the_results": {"notes": ["The parameters are for atoms at rest. Velocities are for the γ ray of 77.3 keV. The splitting has the sign of eQVzz, for the ground level's tabulated quadrupole moment Q of +547 mb (Stone, IAEA, INDC(NDS)-0833, 2021). A site's number counts its element's sites in the structure's order.", "At Au1 the isomer shift comes out as +1.01 mm/s.", "At Au2 the isomer shift comes out as +1.60 mm/s.", "At Au3 the isomer shift comes out as +1.01 mm/s.", "By Löwdin's projections in the DFT code, Au1's d orbitals hold 9.69 electrons, and dxy + dx²−y² − (dxz + dyz)/2 − dz² is +0.01, with z along the axis of Vzz; Au2's d orbitals hold 9.66 electrons, and dxy + dx²−y² − (dxz + dyz)/2 − dz² is +0.07, with z along the axis of Vzz; Au3's d orbitals hold 9.71 electrons, and dxy + dx²−y² − (dxz + dyz)/2 − dz² is +0.03, with z along the axis of Vzz. These counts move charge from anions to cations, so they compare only between sites with like neighbours, and to about 0.03 electron. A positive imbalance makes Vzz more positive, but uneven p orbitals, which aren't counted, often outweigh it.", "The isomer shift is against a source in Pt, from the density at the nucleus by a straight line that is fitted to the measured shifts of 12 sites. It misses those by nearly a fifth of their range, so the shift isn't given as a value."]}, "run_times": {"this_property": ["r²SCAN single point with electric field gradients (13 atoms, 864 k-points): 84 s on 16 vCPUs (Intel Xeon).", "r²SCAN single point with electric field gradients on a coarser k-mesh as a check (13 atoms, 420 k-points): 55 s on 4 vCPUs (Intel Xeon).", "r²SCAN single point (13 atoms, 420 k-points): 22 s on 16 vCPUs (AMD EPYC).", "Together these used 32 vCPU-minutes."]}}